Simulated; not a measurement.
{"formula": "Mo6SbS8", "space_group": "R-3", "property": "dilute substitutional solute", "of": {"solute": "Si"}, "method": {"name": "r²SCAN supercell, relaxed in a fixed cell and corrected for its strain", "program": "dft", "known_error": "In pure non-magnetic metals, plain r²SCAN missed 22 measured heats of solution by 0.13 eV on average and up to 0.5, 32 changes of volume by 0.6 Å³ and up to 3.8, with transition metals' the worst, and 18 bindings with a vacancy by 0.07 eV and up to 0.2, and all three heats at saturation were 0.3 to 0.7 eV too high; no compound was checked."}, "notes": ["One atom of Si took the place of one of Sb or S or Mo in a supercell of 60 atoms that repeats every 11.2 Å, and the atoms were relaxed in the fixed cell. Each of four unlike sites was calculated.", "An element's sites are numbered in the order in which the structure lists them.", "The values leave out spin–orbit coupling."], "structure": {"cell": {"a": 9.249, "c": 11.221}, "sites": [["Mo", "18f", 0.0159, 0.1738, 0.4011], ["Sb", "3a", 0, 0, 0], ["S", "6c", 0, 0, 0.2374], ["S", "18f", 0.0053, 0.3804, 0.2528]], "relaxed_in": "r²SCAN", "starting_structure": "a calculated one from the Materials Project"}, "values": {"heat_of_solution_from_its_element_eV": null, "heat_of_solution_at_saturation_eV": null, "change_of_volume_Å3_per_solute_atom": null}, "ground_state": {"method": "r²SCAN", "program": "dft", "energy_above_hull_meV_per_atom": 88, "magnetic_order": "none"}, "notes_on_the_results": {"notes": ["With the Si on Sb or S2 or S1, a check fails. The crystal itself has a lower form, into which the defect lets it relax. With the atom put back, the supercell of 60 atoms relaxes to 3 meV per atom under the crystal, or 0.20 eV in all. There Sb has moved furthest, by 0.44 Å, and to within 0.1 Å the space group is P1. In a metal, so small a gain may come from the sampling of k-points. So the numbers below are only as calculated, and none counts as a value.", "Its heat of solution on Sb is 0.62 eV, counted from Si (space group Fd-3m). By these energies the host lies above a mixture of other phases, and so can't grow in equilibrium. The conditions that those would set stand in for its growth, with a chemical potential, counted from the element at 0 K, of −0.11 eV for Sb. The heat would be 0.89 eV on S2, 1.57 eV on S1 and 2.50 eV on Mo. At saturation the heat on Sb is 1.93 eV, with chemical potentials, counted from the elements at 0 K, of −1.32 eV for Si and −0.11 eV for Sb, in equilibrium with elemental Mo, solid MoS₂ from the Materials Project, solid Mo₂SbS₂ from the Materials Project and solid Mo₃Si from the Materials Project. The higher the heat at saturation, the less dissolves. The host lies 88 meV per atom above its competing phases of other formulas, and is taken as level with them for the chemical potentials, which is a convention: setting them by the host and some of those phases could move a heat by many times that much.", "With the Si on Sb, relaxing moves the nearest atoms: 8 S by between 0.05 Å inwards and 0.08 Å outwards. The Si ends 0.85 Å off the site, and as nearest neighbours has 3 S at 2.34 to 2.61 Å. By the cell's stress and the host's bulk modulus, each atom of Si would shrink the crystal by 1.8 Å³, or 10% of a mean atom's volume. One Sb lies 6.5 Å away, about as far as the supercell reaches, yet its bond to one S, which is 6.4 Å from the defect, goes from 3.07 to 3.24 Å. So the distortion may be that of the defect and its copies together, and a lone one's may differ. The solute is set against the supercell relaxed without it, which lies 0.20 eV under the undistorted crystal. This state has no moments, and no run started with one on the solute.", "On Mo the Si would change the volume by +0.2 Å³, and has 5 S at 2.23 to 2.99 Å and 4 Mo at 2.66 to 3.00 Å.", "No site between the atoms was calculated. Each cell was relaxed again after the Si had been pushed 0.3 Å off its place, so that no symmetry could hold it. That lowered the cell's energy by 0.49 eV for the lone Si on Sb and 0.19 eV for the lone Si on S1, and the results above are for those forms. A lower form may still have been missed. Zero-point motion and the entropy of vibrations are left out."]}, "run_times": {"this_property": ["Choice of a supercell: 2 s on 16 vCPUs (AMD EPYC).", "r²SCAN single point, 20 runs: from 10 s (15 atoms, 500 k-points) to 14 min (60 atoms, 3×3×3 k-mesh, spin-polarised) on 16 vCPUs (Intel Xeon), summing to 67 min.", "r²SCAN relaxation in a fixed cell, 14 runs (60 atoms, 3×3×3 k-mesh): from 23 s (4 steps) to 5.8 min (9 steps) on 16 vCPUs (Intel Xeon), summing to 38 min.", "Together these used 28 vCPU-hours.", "Its runs, timed or not, include those on the perfect crystal, but not any shared ones behind its elements' energies and its competing phases."]}}